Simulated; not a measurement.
{"formula": "MoO2(HPO4)·H2O", "space_group": "P2_1/m", "property": "orbital make-up of the electronic states", "method": {"name": "r²SCAN+rVV10, with Löwdin's projections of the states", "program": "our DFT code", "known_error": "In our tests on 61 crystals, our DFT code and VASP agreed within 0.05 eV on a centre and 1 point on a share nine times in ten, but another choice of orbitals often changes a share by 10 to 60% of itself, and typically moves a centre by 0.1 eV, or by 0.3 for an early metal's d and 0.7 for a metal's p."}, "notes": ["Our DFT code projects the states on free atoms' orbitals, made orthogonal by Löwdin's method, and our own script averages over energy, so counts and shares are approximate.", "A shell's centre is the mean energy of the middle 80% of its filled states, over all its element's atoms, and its marks are the means around their 10% and 90% points. Its count includes its share of the bonds, so a formally empty shell has one too.", "What a shell has below the lowest energy that is counted, as in the 2s bands of N, O and F, is left out, so its count can be short.", "Energies are from the valence-band top, and states are counted down to −12 eV. A shell may have gaps between its marks, so its centre is a mean and needn't be a level. Weight in a distant band can pull a mark far out, and the centre too.", "The shares of the highest filled and the lowest empty state are means over any states that are degenerate with them. Those within 0.3 eV can differ, since a flatter band nearby can outweigh that state.", "The rest of the states lies in shells that aren't named, such as most elements' outer s, or in no orbital, as between the atoms. Most metals' empty p shells aren't projected on, so their neighbours' counts and shares take in part of that weight.", "The remaining notes are on the crystal's structure and ground state.", "In a wide-gap oxide of Ti, V, Nb, Ta, Mo or W, the gap in r²SCAN+rVV10 is typically 0 to 15% below the measured edge of absorption, by our tests."], "structure": {"cell": {"a": 6.652, "b": 6.317, "c": 6.994, "beta": 110.7}, "sites": [["Mo", "2e", 0.2228, 0.25, 0.3351], ["H", "2e", 0.5008, 0.25, 0.8021], ["H", "2e", 0.7542, 0.25, 0.2047], ["H", "2e", 0.8429, 0.25, 0.4445], ["P", "2e", 0.8394, 0.25, 0.8342], ["O", "2e", 0.0421, 0.25, 0.0184], ["O", "2e", 0.2896, 0.25, 0.5952], ["O", "2e", 0.4603, 0.25, 0.2989], ["O", "2e", 0.6458, 0.25, 0.9125], ["O", "2e", 0.8841, 0.25, 0.325], ["O", "4f", 0.1765, 0.5602, 0.3073]], "relaxed_in": "r²SCAN+rVV10", "starting_structure": "a measured one, of the deuterated compound, from the Crystallography Open Database"}, "values": {"filled_shells": {"Mo 4d": {"electrons_per_atom": 3.4, "centre_eV": -3.77, "lower_mark_eV": -6.3, "upper_mark_eV": -2.0}, "H 1s": {"electrons_per_atom": 0.3, "centre_eV": -6.81, "lower_mark_eV": -8.4, "upper_mark_eV": -3.9}, "P 3p": {"electrons_per_atom": 1.1, "centre_eV": -5.31, "lower_mark_eV": -7.4, "upper_mark_eV": -2.2}, "O 2p": {"electrons_per_atom": 4.9, "centre_eV": -2.72, "lower_mark_eV": -6.7, "upper_mark_eV": -0.5}}, "shares_within_0.3_eV_of_the_valence_band_top_percent": {"O 2p": 99, "the rest": 1}, "shares_within_0.3_eV_of_the_conduction_band_bottom_percent": {"Mo 4d": 60, "O 2p": 33, "P 3p": 2, "the rest": 5}, "shares_of_the_highest_filled_state_percent": {"O 2p": 99, "the rest": 1}, "shares_of_the_lowest_empty_state_percent": {"Mo 4d": 61, "O 2p": 31, "P 3p": 3, "the rest": 5}}, "ground_state": {"method": "r²SCAN+rVV10", "program": "our DFT code", "energy_above_hull_meV_per_atom": 0, "magnetic_order": "none"}, "run_times": {"this_property": ["Our DFT code, r²SCAN+rVV10 single point with density of states (24 atoms, 4×4×4 k-mesh, 9×9×9 k-mesh for the density of states): 32 s on 16 vCPUs (AMD EPYC)."]}}